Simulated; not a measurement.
{"formula": "SnTe", "space_group": "Pnma", "property": "infrared spectrum", "method": {"name": "r²SCAN+rVV10, from the harmonic vibrations at Γ and the Born charges, with the response to a field in r²SCAN", "program": "dft", "known_error": "In our tests of r²SCAN on 200 measured infrared and Raman lines of 41 crystals, half of the frequencies were within 1.6% and nine in ten within 7%, soft ones worst, but no intensity was compared with a measurement."}, "notes": ["The lines are at their harmonic, transverse frequencies. Stability away from Γ wasn't calculated. Only some are described one by one, mostly the strongest. Intensities are areas, averaged over directions and for a mole of the formula as it's written. A relative one has the largest as 100, and is null where symmetry forbids the line. Brackets give the direction of the field that is absorbed. Only the main shares of the kinetic energy are given. A line with no motion named may still stretch bonds.", "The values leave out spin–orbit coupling."], "caution": "Some of these results are doubtful; see the notes after them.", "values": {"infrared_active_lines": 7, "strongest_line_cm-1": null}, "structure": {"cell": {"a": 12.255, "b": 4.429, "c": 4.748}, "sites": [["Sn", "4c", 0.12, 0.25, 0.0922], ["Te", "4c", 0.358, 0.25, 0.0112]], "relaxed_in": "r²SCAN+rVV10", "starting_structure": "a calculated one from the Open Quantum Materials Database"}, "ground_state": {"method": "r²SCAN+rVV10", "program": "dft", "energy_above_hull_meV_per_atom": 13, "magnetic_order": "none"}, "notes_on_the_results": {"notes": ["In r²SCAN+rVV10 the gap is only 0.28 eV, under the 0.3 eV that we ask of an infrared spectrum. So the spectrum's numbers are only as calculated, and none but the number of lines counts as a value.", "By symmetry, the optical modes are 4Ag + 2B1g + 4B2g + 2B3g, seen in Raman spectra alone; 3B1u + B2u + 3B3u, seen in infrared spectra alone; and 2Au, seen in neither.", "The Born charges, as means over directions and each element's atoms, are 3.73 for Sn and −3.73 for Te.", "The remaining notes are on the crystal's structure and ground state.", "The crystal lies 13 meV per atom above another structure of this formula, a measured one (COD 4031692) in space group Fm-3m.", "In r²SCAN+rVV10, a gap as narrow as this crystal's is often half the real one, or less."]}, "run_times": {"this_property": ["r²SCAN+rVV10 finite-difference Γ-point phonons with their ground state (8 atoms, 168 k-points): 96 s on 16 vCPUs (AMD EPYC).", "r²SCAN DFPT permittivity and Born charges with their ground state (8 atoms, 168 k-points, 2,880-point k-mesh for the field's response in a reduced basis): 6.6 min on 16 vCPUs (AMD EPYC).", "Together these used 2.2 vCPU-hours."]}}